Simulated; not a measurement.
{"formula": "KNaGe2Cl6", "space_group": "C2/c", "property": "refractive index and optical absorption", "method": {"name": "r²SCAN+rVV10 by independent particles, moved to HSE06's gap, without excitons, local fields, phonons or spin–orbit coupling", "program": "dft", "known_error": "In our tests on 54 crystals with direct gaps over 1.2 eV, it missed the refractive index measured below the gap by 3% on average, while Abbe numbers were about a quarter too high, and absorption near the edge was often only half the measured."}, "notes": ["The onsets rest on HSE06's gap, which is too narrow in such halides, and leave out excitons, which lower a real edge and so take back part of that error. In our tests on five, that gap lay from 1.5 eV under the measured edge of absorption to 0.3 above it.", "If this is a halide perovskite, its gap with the coupling is far too narrow: in our tests by 0.5 eV with germanium, and in static cubic cells by 1.1 to 2.1 with tin and 1.5 with lead.", "Coordinates of k are in the reciprocal axes of the conventional cell.", "The remaining notes are on the crystal's structure and ground state.", "The gap of a halide in r²SCAN+rVV10 is typically 25 to 35% too narrow, by our tests."], "caution": "The crystal's structure or ground state is in some doubt; see the notes after the results.", "structure": {"cell": {"a": 10.464, "b": 13.181, "c": 9.632, "beta": 119.25}, "sites": [["K", "4e", 0, 0.007, 0.25], ["Na", "4e", 0, 0.713, 0.25], ["Ge", "8f", 0.1933, 0.3023, 0.2883], ["Cl", "8f", 0.0643, 0.1455, 0.5374], ["Cl", "8f", 0.2145, 0.3599, 0.0728], ["Cl", "8f", 0.2779, 0.1363, 0.299]], "relaxed_in": "r²SCAN+rVV10", "starting_structure": "a calculated one from the Alexandria database"}, "values": {"refractive_index_at_long_wavelengths": 1.77, "electronic_permittivity": 3.13, "refractive_index_at_589_nm": 1.81, "refractive_index_at_589_nm_by_polarisation": {"at 26° from c": 1.8, "along b": 1.8, "at 55° from a": 1.83}, "birefringence_at_long_wavelengths": 0.028, "birefringence_at_589_nm": 0.033, "abbe_number": 25, "onset_of_direct_absorption_at_1_per_μm_eV": 4.7, "onset_above_band_gap_eV": 0.12, "onset_of_direct_absorption_at_10_per_μm_eV": 4.91, "direct_absorption_at_589_nm_per_μm": 0, "efficiency_of_an_ideal_solar_cell_0.5_μm_thick_by_direct_absorption_percent": 0.0}, "ground_state": {"method": "r²SCAN+rVV10", "program": "dft", "energy_above_hull_meV_per_atom": 40, "magnetic_order": "none"}, "notes_on_the_results": {"notes": ["Every transition is moved up by 0.64 eV, which makes the least direct gap 4.58 eV, as in HSE06. That is also its band gap.", "The transition across r²SCAN+rVV10's least direct gap, at the zone-boundary point k = (0, 1, 0), is forbidden or nearly so: its Kane energy 2|p|²/m is under 0.01 eV. The first transition at that point whose mean Kane energy is 1 eV or more lies 0.65 eV higher.", "Some polarisation reaches 1 per μm at 4.68 eV, and at 4.88 eV all of them do, a spread of 0.20 eV. The first polarisation lies nearly perpendicular to the bc plane and the last along b, 90° apart.", "Up to 12 eV, the mean ε₂, smoothed by 0.1 eV, has peaks of 3.0 at 5.3 eV, 2.9 at 6.5 eV, 3.8 at 8.1 eV and 3.1 at 10.1 eV.", "The remaining notes are on the crystal's structure and ground state.", "The crystal's relaxation moved far from the starting structure."]}, "run_times": {"this_property": ["HSE06 single point with band energies (20 atoms, 12 k-points, bands at 4 k-points): 35 s on 16 vCPUs (Intel Xeon).", "r²SCAN+rVV10 single point with independent-particle optics (20 atoms, 36 k-points, 190 bands, k·p interpolation between the k-points): 74 s on 16 vCPUs (Intel Xeon).", "r²SCAN+rVV10 single point with independent-particle optics (20 atoms, 36 k-points, 1 k-point for the optics, 50 empty bands): 25 s on 16 vCPUs (Intel Xeon).", "Together these used 36 vCPU-minutes."]}}